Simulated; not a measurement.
{"formula": "CsNa3U4Mo2O20", "space_group": "P-1", "property": "band gap", "method": {"name": "HSE06, without phonons or spin–orbit coupling, but for the values that name the coupling", "program": "dft"}, "notes": ["The change that spin–orbit coupling makes to the gap is from HSE06 made self-consistent with it.", "Coordinates of k are in the reciprocal axes of the conventional cell."], "structure": {"cell": {"a": 6.509, "b": 6.915, "c": 11.394, "alpha": 84.61, "beta": 76.43, "gamma": 80.3}, "sites": [["Cs", "1a", 0, 0, 0], ["Na", "1b", 0, 0, 0.5], ["Na", "2i", 0.0559, 0.4773, 0.6663], ["U", "2i", 0.462, 0.7641, 0.2454], ["U", "2i", 0.4932, 0.258, 0.4345], ["Mo", "2i", 0.3928, 0.3214, 0.1008], ["O", "2i", 0.1249, 0.4041, 0.116], ["O", "2i", 0.1741, 0.7703, 0.3002], ["O", "2i", 0.1978, 0.3081, 0.4675], ["O", "2i", 0.2129, 0.7871, 0.6084], ["O", "2i", 0.2528, 0.2474, 0.8149], ["O", "2i", 0.4085, 0.0635, 0.1289], ["O", "2i", 0.4379, 0.6618, 0.0521], ["O", "2i", 0.4565, 0.4214, 0.6033], ["O", "2i", 0.4653, 0.9574, 0.3929], ["O", "2i", 0.4837, 0.3895, 0.2271]], "relaxed_in": "r²SCAN", "starting_structure": "a calculated one from the Materials Project"}, "values": {"band_gap_eV": 3.66, "gap_type": "indirect", "valence_top_at": "Γ", "conduction_bottom_at": "zone-boundary point k = (0, 0.5, 0.5)", "least_direct_gap_eV": 3.69, "least_direct_gap_at": "Γ", "band_gap_with_spin_orbit_eV": 3.28, "gap_type_with_spin_orbit": "direct, or nearly so", "least_direct_gap_with_spin_orbit_eV": 3.28}, "ground_state": {"method": "r²SCAN", "program": "dft", "energy_above_hull_meV_per_atom": 0, "band_gap_eV": 2.16, "band_gap_with_spin_orbit_eV": 1.73, "magnetic_order": "none"}, "notes_on_the_results": {"notes": ["A uranyl group also absorbs light from about 2.5 eV (Skrodzki et al., 2018, Sci. Rep. 8, 11629), by an excitation within the group, which a band gap leaves out."]}, "run_times": {"this_property": ["HSE06 single point with band energies (30 atoms, 24 k-points, bands at 7 k-points): 5.2 min on 32 vCPUs (AMD EPYC).", "HSE06 single point with band energies (30 atoms, 12 k-points, bands at 1 k-point): 3.0 min on 16 vCPUs (AMD EPYC).", "HSE06+SOC single point with band energies (30 atoms, 12 k-points, bands at 1 k-point): 40 min on 16 vCPUs (AMD EPYC).", "Together these used 14 vCPU-hours."]}}